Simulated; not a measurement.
{"formula": "Pd5AuIn6", "space_group": "Cmmm", "property": "Bader charges", "method": {"name": "r²SCAN, with Bader's analysis of the density", "program": "our DFT code", "known_error": "In our tests on over 100 crystals, our DFT code's and VASP's mean charges of an element differed by 0.01 e in the median, and by about 0.3 e at most, in perchlorates, where our DFT code's match a calculation with all the electrons."}, "notes": ["Sites are numbered by element in the order of the structure's list, and are given only where an element's atoms differ by 0.05 e or more.", "A Bader charge is not an oxidation state: in a salt it's usually smaller, and in an alloy it also counts how the atoms share the space.", "Our own script averages the atoms' charges, and gives any maximum of the density on a bond between two like atoms of a non-metal or metalloid to those atoms.", "Electrons between the atoms, as in an electride, count as an atom's unless the density has a maximum there.", "The values leave out spin–orbit coupling."], "structure": {"cell": {"a": 4.655, "b": 14.052, "c": 6.541}, "sites": [["Pd", "2a", 0, 0, 0], ["Pd", "4i", 0, 0.3397, 0], ["Pd", "4j", 0, 0.3298, 0.5], ["Au", "2d", 0, 0, 0.5], ["In", "4l", 0, 0.5, 0.2484], ["In", "8n", 0, 0.1699, 0.2449]], "relaxed_in": "r²SCAN", "starting_structure": "a calculated one from the Alexandria database"}, "values": {"mean_charges_e": {"Pd": -0.6, "Au": -0.83, "In": 0.64}, "charges_of_unlike_sites_e": {"Pd1": -0.57, "Pd2": -0.63, "Pd3": -0.59}, "mean_basin_volumes_Å3": {"Pd": 18.7, "Au": 21.6, "In": 16.5}}, "ground_state": {"method": "r²SCAN", "program": "our DFT code", "energy_above_hull_meV_per_atom": 37, "magnetic_order": "none"}, "notes_on_the_results": {"notes": ["The remaining notes are on the crystal's structure and ground state.", "The crystal's relaxation began in space group P2/m with 12 atoms in the primitive cell, and ended within 0.03 Å of the higher symmetry of space group Cmmm."]}, "run_times": {"this_property": ["Our DFT code, r²SCAN single point with Bader charges (12 atoms, 400 k-points): 21 s on 16 vCPUs (AMD EPYC)."]}}